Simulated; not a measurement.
{"formula": "Mn3N2", "space_group": "R-3c", "property": "magnetic ground state among collinear orders", "method": {"name": "r²SCAN", "program": "dft", "known_error": "On metals of V to Ni other than oxides and halides in our tests, it told rightly whether a magnet has a net moment or is an antiferromagnet in 82 of 96, made strong magnets' net moments 14% too large on average, and gave moments to 13 of 22 that have no magnetic order. Its competing phases and elements may have used any of our builds. Put on one zero, their energies agreed within 0.13 meV per atom in nine of ten, but about one magnetic run in fifty ended in another state."}, "notes": ["The moments are spins alone, and a site's is that within a sphere whose radius is about 0.4 of its atom's shortest bond.", "Plain r²SCAN's moments in the antiferromagnetic metals that we tested were about right where the measured ones are large, but 1 to 2 μB too high where those are about 2 μB or less. Plain r²SCAN also gives moments, small or large, to many metals that have no magnetic order.", "r²SCAN's large moments on Mn made several metals' volumes over 5% too large in our tests."], "caution": "Some of these results are doubtful; see the notes after them.", "structure": {"cell": {"a": 5.073, "c": 14.455}, "sites": [["Mn", "18e", 0.324, 0, 0.25], ["N", "12c", 0, 0, 0.1556]], "relaxed_in": "r²SCAN", "starting_structure": "a calculated one from the Alexandria database"}, "values": {"magnetic_order": "antiferromagnetic", "kind_of_order_is_decided_in_this_method": true, "net_moment_μB_per_formula_unit": 0.0, "site_moments_μB": {"Mn": [3.35, -3.35, 3.23, -3.23]}, "list_of_orders": [{"order": "the ground state's order (spins opposed in 2/3 of the Mn–Mn pairs at 2.85 Å, 2/3 at 2.92 Å and none at 4.13 Å)", "energy_meV_per_magnetic_atom": -407}, {"order": "spins opposed in 2/3 of the Mn–Mn pairs at 2.85 Å, none at 2.92 Å and 2/3 at 4.13 Å", "energy_meV_per_magnetic_atom": -298}, {"order": "spins opposed in 2/3 of the Mn–Mn pairs at 2.85 Å, all at 2.92 Å and 1/3 at 4.13 Å", "energy_meV_per_magnetic_atom": -280}, {"order": "spins opposed in none of the Mn–Mn pairs at 2.85 Å, all at 2.92 Å and all at 4.13 Å", "energy_meV_per_magnetic_atom": -181}, {"order": "parallel spins", "energy_meV_per_magnetic_atom": 0}]}, "ground_state": {"method": "r²SCAN", "program": "dft", "energy_above_hull_meV_per_atom": 115}, "notes_on_the_results": {"notes": ["By their coarse meshes of k-points, the list's energies can be several meV off.", "The crystal lies 115 meV per atom above another structure of this formula, one from the Materials Project in space group I4/mmm.", "Spins are opposed in 2/3 of the Mn–Mn pairs at 2.85 Å and in 2/3 at 2.92 Å. The spins form alternating (100) layers, 1.5 Å apart. The pairs that N bridges at over 140° are Mn–N–Mn at 4.13 Å (172°), all parallel.", "This is the lowest state found from 22 collinear starts. The list's distances and energies, per Mn, are from rougher runs with fewer k-points, on one structure close to the final one. With the two compared states relaxed and with the full k-points, this state lies 387 meV per Mn below parallel spins. The list leaves out further states, from −172 up.", "In its magnetic order, a distortion strains the crystal by up to 1.8% and shifts atoms by up to 0.05 Å, which is averaged out in the structure that is given. Before that averaging, 1/3 of Mn has 4 N (2 at 2.04 and 2 at 2.07 Å) and 2/3 has 4 N at 1.95 to 2.18 Å."]}}